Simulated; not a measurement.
{"formula": "Tb3CuSnS7", "space_group": "P6_3", "property": "point defect", "of": {"defect": "N on S's site", "site": ["S", "2b", "1/3", "2/3", 0.815]}, "method": {"name": "DD-RSH-CAM supercell at one k-point, with the atoms held where r²SCAN left them after a search in PBEsol, and corrected for its size", "program": "VASP 6.6.1, with our DFT code for the band gap and the permittivities, and pydefect 0.10.1 for the correction", "known_error": "Four deep acceptors' levels were 0.4 to 1.2 eV deeper than measured."}, "notes": ["Charges from +1 to −1 were calculated, in a supercell of 48 atoms whose images lie 9.8 Å apart. There, at one mean-value k-point, away from Γ, VASP relaxed twelve defect structures with PBEsol, and then, with r²SCAN, the best at each charge that the defect held. A relaxation stops, often at its first step in the second functional, once it is predicted to gain under 4 meV more in the first or 8 meV in the second, and that gain is counted. One that runs out of steps may have up to 50 meV left. The size correction (after Kumagai and Oba) uses a static permittivity of 14.5 to 15.6 by axis. Of three sites it is on the one that is lowest at a charge of −1, by 0.40 and 0.45 eV in PBEsol. Its other charges were started only there, and on another site its levels may differ.", "Only the nearest neighbours are listed, so longer bonds may be left out.", "The remaining notes are on the crystal's structure and ground state.", "Tb is calculated as trivalent, with its 4f electrons held in the core, so their moment and levels are left out. Its PAW file is pslibrary's, regenerated with an added f projector that was set by agreement with VASP.", "r²SCAN puts Cu's and Ag's filled d levels too high, so such a compound's gap is typically 0.6 to 1.1 eV too narrow, and can close.", "The ground state's values with spin–orbit coupling are our DFT code's without it, plus the changes that VASP finds in r²SCAN, since our DFT code can't add it with our PAW files that hold 4f electrons in the core."], "structure": {"cell": {"a": 9.756, "c": 6.251}, "sites": [["Tb", "6c", 0.1522, 0.3601, 0], ["Cu", "2a", 0, 0, 0.1122], ["Sn", "2b", "1/3", "2/3", 0.4342], ["S", "2b", "1/3", "2/3", 0.815], ["S", "6c", 0.0829, 0.5615, 0.2555], ["S", "6c", 0.1152, 0.2604, 0.5802]], "relaxed_in": "r²SCAN", "starting_structure": "a calculated one from the Materials Project"}, "values": {"host_band_gap_eV": 2.96, "stable_charges": [0, -1], "further_charges_may_be_stable": true, "transition_levels": [{"charges": "0/-1", "above_valence_band_eV": 1.53, "below_conduction_band_eV": 1.43}]}, "ground_state": {"method": "r²SCAN", "program": "our DFT code", "energy_above_hull_meV_per_atom": 1, "magnetic_order_without_4f_moments": "none"}, "notes_on_the_results": {"notes": ["VASP then ran DD-RSH-CAM on two of the defect's structures and on the perfect cell, with the atoms held. Those are the states that were stable in r²SCAN or might become so, and the hybrid hasn't tested any other charge. The valence-band top is the perfect cell's highest level, moved by r²SCAN's step from its k-point to the true top, and the gap of 3.0 eV is DD-RSH-CAM's by our DFT code. These values leave out spin–orbit coupling, which hardly changes the ground state's gap. The 4f electrons of Tb are held in the core, so any band edge, level or trapping that they would bring is left out. DD-RSH-CAM's share of exact exchange falls from 100% at short range to 14% at long range, which is the inverse of the crystal's electronic permittivity, and is half way between at 0.4 Å. In our tests DD-RSH-CAM gives Cu₂O its measured gap, but makes those of CuCl, CuBr and CuI 0.5 to 0.8 eV too wide.", "As the Fermi level rises through the gap, the defect's charge goes from 0 to −1. (0/−1) lies 1.53 eV above the valence-band top and 1.43 eV below the conduction-band bottom. No positive state was found to be stable in the gap (but no starting structure put a second hole into the first one's distortion).", "Counting from the valence-band top, the study from r²SCAN's energies, in HSE06's gap of 2.6 eV, has (0/−1) at 0.79 eV. That puts (0/−1) 1.77 eV below HSE06's conduction-band bottom. That study's energy at a charge of 0 isn't plain r²SCAN's, whose self-interaction tends to spread a carrier. The trapped hole's energy is taken from its orbital, as calculated in the same structure without that carrier.", "At a charge of −1, it has 1 Sn at 2.05 Å and 3 Tb at 2.42 to 2.51 Å, where S had 1 Sn at 2.38 Å and 3 Tb at 2.85 Å. At a charge of 0, with one unpaired electron and 83% of the atoms' spin on one Cu, it has 1 Sn at 2.06 Å and 3 Tb at 2.34 to 2.47 Å, where S had 1 Sn at 2.38 Å and 3 Tb at 2.85 Å.", "With self-interaction taken out, the study in r²SCAN traps a hole 0.79 eV from the valence-band top, at a charge of 0. Methods can differ by half an eV or more on such a carrier, even on one structure."]}, "run_times": {"this_property": ["Our DFT code, r²SCAN DFPT permittivity and Born charges with their ground state (24 atoms, 45 k-points, 288-point k-mesh for the field's response in a reduced basis): 8.8 min on 16 vCPUs (AMD EPYC).", "Our DFT code, RPA@r²SCAN dielectric matrix at one q-point with its ground state (24 atoms, 2 k-points, 2,149 empty bands, 100 eV screening cutoff): 1.7 min on 16 vCPUs (AMD EPYC).", "Our DFT code, DD-RSH-CAM single point (24 atoms, 36 k-points): 3.9 min on 16 vCPUs (AMD EPYC).", "Our DFT code, DD-RSH-CAM's screened stand-in single point with band energies (24 atoms, 36 k-points, bands at 1 k-point): 5.5 min on 16 vCPUs (AMD EPYC).", "Our DFT code, r²SCAN single point (24 atoms, 36 k-points): 23 s on 4 vCPUs (AMD EPYC).", "Our DFT code, HSE06 single point with band energies (24 atoms, 36 k-points, bands at 1 k-point): 4.8 min on 16 vCPUs (AMD EPYC).", "Our DFT code, r²SCAN single point with band energies (24 atoms, 45 k-points, bands at 4 k-points): 35 s on 4 vCPUs (AMD EPYC).", "Our DFT code, r²SCAN DFPT Γ-point phonons, permittivity and Born charges with their ground state (24 atoms, 45 k-points, 288-point k-mesh for the field's response in a reduced basis): 32 min on 16 vCPUs (AMD EPYC).", "pydefect, finite-size charge corrections, 19 runs: 2 to 3 s each on 4 vCPUs (Intel Xeon), summing to 40 s.", "Its runs, timed or not, include those on the perfect crystal, and the semilocal search for the defect's structures."]}}